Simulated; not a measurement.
{"series": "Responses to fields and strains: AlN with 4 X on cation sites and 4 Ti on cation sites, in a cell of 48 formula units, as a film at -1% strain", "what_changes": "the element X", "about": "These values are gathered from the members' own records, and the series may have further members that aren't given here. A pair of members is compared in the methods that have both. The methods disagree on it if two put it in opposite orders, each by more than any stated margin, and it's otherwise too close to tell if one is within that margin. Signs are counted likewise. A percentage is null where the mean size is within the margin. Agreement between methods doesn't show that they're right.", "quantities": [{"quantity": "the wurtzite phase's static permittivity along c", "methods_and_checks": ["DFT, for one domain at 0 K, from structures that the learned potential PET-MAD proposed. Each functional has its own relaxations. Against measurements, the static permittivity of stress-free cells in r²SCAN+rVV10 had errors of −35 to +15% (9 values) in AlN and its alloys."], "members": [{"member": "Mg", "r²SCAN+rVV10": 10.59, "r²SCAN": 10.62, "PBEsol": 11.39, "LDA": 11.13}, {"member": "Ca", "r²SCAN+rVV10": 11.09, "r²SCAN": 11.16, "PBEsol": 11.92, "LDA": 11.62}, {"member": "Zn", "r²SCAN+rVV10": 11.06, "r²SCAN": 11.1, "PBEsol": 11.85, "LDA": 11.57}], "agreement": {"margin": 0.05, "all methods": {"on_each_member's_sign": {"agree": 3, "disagree": 0}, "on_each_pair's_order": {"agree": 2, "disagree": 0, "too_close_to_tell": 1}}, "r²SCAN against r²SCAN+rVV10": {"on_each_member's_sign": {"agree": 3, "disagree": 0}, "on_each_pair's_order": {"agree": 2, "disagree": 0, "too_close_to_tell": 1}, "mean_difference": 0.0467, "mean_absolute_difference_as_percent_of_the_mean_size": 0.4, "mean_absolute_difference_in_changes_between_members_as_percent_of_their_mean_size": 8.0}, "PBEsol against r²SCAN+rVV10": {"on_each_member's_sign": {"agree": 3, "disagree": 0}, "on_each_pair's_order": {"agree": 2, "disagree": 0, "too_close_to_tell": 1}, "mean_difference": 0.807, "mean_absolute_difference_as_percent_of_the_mean_size": 7.4, "mean_absolute_difference_in_changes_between_members_as_percent_of_their_mean_size": 8.0}, "LDA against r²SCAN+rVV10": {"on_each_member's_sign": {"agree": 3, "disagree": 0}, "on_each_pair's_order": {"agree": 2, "disagree": 0, "too_close_to_tell": 1}, "mean_difference": 0.527, "mean_absolute_difference_as_percent_of_the_mean_size": 4.8, "mean_absolute_difference_in_changes_between_members_as_percent_of_their_mean_size": 6.0}}}, {"quantity": "the wurtzite phase's e33, in C/m²", "methods_and_checks": ["DFT, for one domain at 0 K, from structures that the learned potential PET-MAD proposed. Each functional has its own relaxations. Against measurements, the constants e of stress-free cells in r²SCAN+rVV10 had errors of −13 to +24% (14 values) in AlN and its alloys."], "members": [{"member": "Mg", "r²SCAN+rVV10": 1.6, "r²SCAN": 1.54, "PBEsol": 1.68, "LDA": 1.77}, {"member": "Ca", "r²SCAN+rVV10": 1.45, "r²SCAN": 1.4, "PBEsol": 1.55, "LDA": 1.62}, {"member": "Zn", "r²SCAN+rVV10": 1.51, "r²SCAN": 1.45, "PBEsol": 1.59, "LDA": 1.67}], "agreement": {"margin": 0.015, "all methods": {"on_each_member's_sign": {"agree": 3, "disagree": 0}, "on_each_pair's_order": {"agree": 3, "disagree": 0}}, "r²SCAN against r²SCAN+rVV10": {"on_each_member's_sign": {"agree": 3, "disagree": 0}, "on_each_pair's_order": {"agree": 3, "disagree": 0}, "mean_difference": -0.0567, "mean_absolute_difference_as_percent_of_the_mean_size": 3.7, "mean_absolute_difference_in_changes_between_members_as_percent_of_their_mean_size": 6.7}, "PBEsol against r²SCAN+rVV10": {"on_each_member's_sign": {"agree": 3, "disagree": 0}, "on_each_pair's_order": {"agree": 3, "disagree": 0}, "mean_difference": 0.0867, "mean_absolute_difference_as_percent_of_the_mean_size": 5.7, "mean_absolute_difference_in_changes_between_members_as_percent_of_their_mean_size": 13.3}, "LDA against r²SCAN+rVV10": {"on_each_member's_sign": {"agree": 3, "disagree": 0}, "on_each_pair's_order": {"agree": 3, "disagree": 0}, "mean_difference": 0.167, "mean_absolute_difference_as_percent_of_the_mean_size": 11.0, "mean_absolute_difference_in_changes_between_members_as_percent_of_their_mean_size": 6.7}}}, {"quantity": "the wurtzite phase's d33 with its plane clamped, in pm/V", "methods_and_checks": ["DFT, for one domain at 0 K, from structures that the learned potential PET-MAD proposed. Each functional has its own relaxations. Against measurements, the constants d of stress-free cells in r²SCAN+rVV10 had errors of −22 to +28% (9 values) in AlN and its alloys."], "members": [{"member": "Mg", "r²SCAN+rVV10": 4.69, "r²SCAN": 4.54, "PBEsol": 5.38, "LDA": 5.42}, {"member": "Ca", "r²SCAN+rVV10": 4.51, "r²SCAN": 4.37, "PBEsol": 5.22, "LDA": 5.25}, {"member": "Zn", "r²SCAN+rVV10": 4.19, "r²SCAN": 4.04, "PBEsol": 4.77, "LDA": 4.8}], "agreement": {"margin": 0.05, "all methods": {"on_each_member's_sign": {"agree": 3, "disagree": 0}, "on_each_pair's_order": {"agree": 3, "disagree": 0}}, "r²SCAN against r²SCAN+rVV10": {"on_each_member's_sign": {"agree": 3, "disagree": 0}, "on_each_pair's_order": {"agree": 3, "disagree": 0}, "mean_difference": -0.147, "mean_absolute_difference_as_percent_of_the_mean_size": 3.3, "mean_absolute_difference_in_changes_between_members_as_percent_of_their_mean_size": 2.0}, "PBEsol against r²SCAN+rVV10": {"on_each_member's_sign": {"agree": 3, "disagree": 0}, "on_each_pair's_order": {"agree": 3, "disagree": 0}, "mean_difference": 0.66, "mean_absolute_difference_as_percent_of_the_mean_size": 14.8, "mean_absolute_difference_in_changes_between_members_as_percent_of_their_mean_size": 26.0}, "LDA against r²SCAN+rVV10": {"on_each_member's_sign": {"agree": 3, "disagree": 0}, "on_each_pair's_order": {"agree": 3, "disagree": 0}, "mean_difference": 0.693, "mean_absolute_difference_as_percent_of_the_mean_size": 15.5, "mean_absolute_difference_in_changes_between_members_as_percent_of_their_mean_size": 26.0}}}, {"quantity": "the wurtzite phase's thickness coupling kt², in %", "methods_and_checks": ["DFT, for one domain at 0 K, from structures that the learned potential PET-MAD proposed. Each functional has its own relaxations. Against measurements, the coupling of stress-free cells in r²SCAN+rVV10 had errors of −4 to +94% (7 values) in AlN and its alloys."], "members": [{"member": "Mg", "r²SCAN+rVV10": 7.4, "r²SCAN": 6.9, "PBEsol": 8.2, "LDA": 8.9}, {"member": "Ca", "r²SCAN+rVV10": 6.2, "r²SCAN": 5.8, "PBEsol": 7.1, "LDA": 7.6}, {"member": "Zn", "r²SCAN+rVV10": 6.1, "r²SCAN": 5.6, "PBEsol": 6.7, "LDA": 7.2}], "agreement": {"margin": 0.15, "all methods": {"on_each_member's_sign": {"agree": 3, "disagree": 0}, "on_each_pair's_order": {"agree": 2, "disagree": 0, "too_close_to_tell": 1}}, "r²SCAN against r²SCAN+rVV10": {"on_each_member's_sign": {"agree": 3, "disagree": 0}, "on_each_pair's_order": {"agree": 2, "disagree": 0, "too_close_to_tell": 1}, "mean_difference": -0.467, "mean_absolute_difference_as_percent_of_the_mean_size": 7.1, "mean_absolute_difference_in_changes_between_members_as_percent_of_their_mean_size": 7.7}, "PBEsol against r²SCAN+rVV10": {"on_each_member's_sign": {"agree": 3, "disagree": 0}, "on_each_pair's_order": {"agree": 2, "disagree": 0, "too_close_to_tell": 1}, "mean_difference": 0.767, "mean_absolute_difference_as_percent_of_the_mean_size": 11.7, "mean_absolute_difference_in_changes_between_members_as_percent_of_their_mean_size": 23.1}, "LDA against r²SCAN+rVV10": {"on_each_member's_sign": {"agree": 3, "disagree": 0}, "on_each_pair's_order": {"agree": 2, "disagree": 0, "too_close_to_tell": 1}, "mean_difference": 1.33, "mean_absolute_difference_as_percent_of_the_mean_size": 20.3, "mean_absolute_difference_in_changes_between_members_as_percent_of_their_mean_size": 30.8}}}, {"quantity": "the wurtzite phase's C33, in GPa", "methods_and_checks": ["DFT, for one domain at 0 K, from structures that the learned potential PET-MAD proposed. Each functional has its own relaxations. Against measurements, the stiffness of stress-free cells in r²SCAN+rVV10 had errors of −16 to +14% (19 values) in AlN and its alloys."], "members": [{"member": "Mg", "r²SCAN+rVV10": 341.0, "r²SCAN": 341.0, "PBEsol": 313.0, "LDA": 326.0}, {"member": "Ca", "r²SCAN+rVV10": 322.0, "r²SCAN": 322.0, "PBEsol": 296.0, "LDA": 309.0}, {"member": "Zn", "r²SCAN+rVV10": 359.0, "r²SCAN": 359.0, "PBEsol": 332.0, "LDA": 348.0}], "agreement": {"margin": 1.5, "all methods": {"on_each_member's_sign": {"agree": 3, "disagree": 0}, "on_each_pair's_order": {"agree": 3, "disagree": 0}}, "r²SCAN against r²SCAN+rVV10": {"on_each_member's_sign": {"agree": 3, "disagree": 0}, "on_each_pair's_order": {"agree": 3, "disagree": 0}, "mean_difference": 0.0, "mean_absolute_difference_as_percent_of_the_mean_size": 0.0, "mean_absolute_difference_in_changes_between_members_as_percent_of_their_mean_size": 0.0}, "PBEsol against r²SCAN+rVV10": {"on_each_member's_sign": {"agree": 3, "disagree": 0}, "on_each_pair's_order": {"agree": 3, "disagree": 0}, "mean_difference": -27.0, "mean_absolute_difference_as_percent_of_the_mean_size": 7.9, "mean_absolute_difference_in_changes_between_members_as_percent_of_their_mean_size": 5.4}, "LDA against r²SCAN+rVV10": {"on_each_member's_sign": {"agree": 3, "disagree": 0}, "on_each_pair's_order": {"agree": 3, "disagree": 0}, "mean_difference": -13.0, "mean_absolute_difference_as_percent_of_the_mean_size": 3.8, "mean_absolute_difference_in_changes_between_members_as_percent_of_their_mean_size": 10.8}}}]}